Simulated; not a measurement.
{"material": "amorphous Ge₃₁As₁₉Se₅₀", "family": "infrared chalcogenide glasses", "design": {"base": "Se", "second": "As", "second_percent": 19, "third": "Ge", "third_percent": 31, "fourth": null, "fourth_percent": 0}, "nominal_atomic_percent": {"As": 19.0, "Ge": 31.0, "Se": 50.0}, "method": "One cell of this glass, which learned potentials quenched from the melt and DFT then relaxed. One cell's values scatter about the glass's. The melts were cooled under a load, which was chosen to bring six trial glasses near their measured densities. So fast a quench leaves more disorder than a real glass has, and the composition may really crystallise or unmix. VASP then calculated the cells in r²SCAN+rVV10 at one k-point, without spin. A cell counts as relaxed if no force is over 0.15 eV/Å. A learned potential proposes how the ions follow a strain or a field, and directions in which it slides are pinned. That can leave one cell's modulus a fifth too high. The moduli are Voigt's averages, an upper bound. Neighbours are counted within 0.4 Å of the sum of their covalent radii but not across four-membered rings, and their means are over the atoms. The mean bond length averages each kind of bond's median. The formation energy is from the elements' crystals and molecules, whose runs had their own cutoff and k-meshes, with no correction. The electrons' responses are plain r²SCAN's. The spectrum is of independent electrons on a finer mesh, with the empty bands raised by HSE06's shift. Tauc's line is fitted where α is 100,000 to 400,000 per cm. The index is at 1550 nm, from that spectrum alone. The index leaves out the defects' absorption, below the Tauc gap or under 0.25 eV in r²SCAN. A nearly gapless cell's index can be a fifth from the others'.", "check_against_measurements": {"summary": "Against measurements on chalcogenide films and glasses, this method's mean error, and its root-mean-square error in a change, were: density 3% low and 4% (32 cases, and 1 with no value); Young's modulus 14% low and 20% (32 cases); index 7% high and 11% (18 cases); dielectric constant κ 4% high and 24% (8 cases, and 2 with no value); Tauc gap 22% low and 29% (27 cases). Over amorphous materials of all sorts, they were 1% high and 2% for 50 bond lengths, and 1% high and 13% for 53 coordination numbers. Between like materials the Tauc gap did no better than predicting no change. There were too few cases to judge dielectric constant κ. No formation energy or thermal conductivity was compared.", "properties": {"density": {"bar": "met", "least_change_taken_as_resolved": "10%"}, "Young's modulus": {"bar": "missed, with an error in a change of 20%, against a bar of 13% and 44% for predicting no change", "least_change_taken_as_resolved": "22%"}, "refractive index": {"bar": "missed, with an error in a change of 11%, against a bar of 3.5% and 22% for predicting no change", "least_change_taken_as_resolved": "13%"}, "mean bond length": {"bar": "missed, with an error in a change of 2.7% among films, against a bar of 2% and 22% for predicting no change", "least_change_taken_as_resolved": "4%"}, "mean coordination number": {"bar": "missed, with an error in a change of 13% (15% among films), against a bar of 10% and 69% for predicting no change", "least_change_taken_as_resolved": "17%"}}, "failed": {"Tauc gap, between like materials": "an error in a change of 29%, against a bar of 9% and 24% for predicting no change"}}, "atoms_in_the_cell": {"As": 20, "Ge": 32, "Se": 52}, "density_g_per_cm3": 4.481, "youngs_modulus_gpa": 22.37, "mean_coordination": 2.808, "mean_bond_length_angstrom": 2.42, "formation_energy_ev_per_atom": -0.116, "bulk_modulus_gpa": 17.248, "shear_modulus_gpa": 8.712, "failures": [], "structure_from_the_learned_potential": {"cubic_cell_side_angstrom": 14.229, "positions_angstrom": {"As": [[0.786, 4.044, 2.821], [3.842, 7.391, 11.68], [10.71, 5.741, 11.545], [1.15, 1.565, 0.28], [4.188, 13.42, 5.489], [7.568, 5.96, 3.153], [5.043, 5.881, 3.144], [5.021, 7.294, 0.427], [7.904, 4.401, 5.056], [5.498, 13.821, 7.589], [11.126, 12.995, 6.688], [6.111, 1.814, 6.617], [11.585, 9.836, 11.68], [5.902, 0.643, 4.428], [5.418, 11.849, 11.349], [12.269, 10.998, 7.585], [9.118, 9.641, 12.186], [7.731, 12.835, 6.97], [11.981, 13.69, 10.474], [3.576, 4.043, 10.669]], "Ge": [[10.894, 7.706, 0.398], [7.396, 3.984, 1.693], [3.52, 13.158, 12.094], [0.613, 7.996, 5.577], [4.57, 2.465, 3.443], [0.244, 5.494, 11.059], [9.009, 7.784, 6.62], [14.06, 14.092, 13.209], [1.233, 12.133, 12.603], [2.716, 5.764, 7.982], [8.485, 9.876, 4.319], [12.022, 7.572, 12.5], [10.314, 4.461, 13.716], [5.534, 7.381, 9.867], [13.855, 5.088, 6.802], [5.416, 11.186, 2.689], [13.919, 1.631, 5.812], [9.674, 1.789, 4.433], [4.338, 1.713, 11.154], [7.014, 11.588, 13.409], [2.18, 2.06, 3.395], [12.488, 10.734, 13.879], [8.418, 0.965, 6.57], [8.573, 11.707, 1.536], [13.59, 12.296, 9.228], [9.755, 0.531, 0.496], [0.119, 11.412, 6.363], [6.991, 13.637, 10.756], [8.512, 8.33, 10.14], [11.523, 0.574, 8.327], [12.678, 13.861, 4.996], [2.801, 8.573, 2.686]], "Se": [[6.228, 13.018, 1.455], [3.291, 10.734, 1.781], [10.998, 5.616, 1.514], [6.565, 9.471, 9.392], [9.268, 12.037, 3.929], [7.529, 6.178, 10.442], [2.873, 3.45, 8.434], [8.258, 1.833, 2.427], [0.486, 8.468, 3.278], [0.625, 10.863, 10.666], [13.667, 3.073, 1.099], [5.02, 9.058, 12.964], [5.142, 3.267, 1.29], [1.849, 5.904, 5.719], [0.635, 10.484, 0.005], [9.599, 1.977, 8.367], [13.979, 12.091, 4.113], [7.314, 9.426, 6.316], [8.459, 13.496, 12.665], [11.392, 0.591, 3.24], [1.595, 3.774, 11.965], [2.893, 0.155, 10.114], [5.248, 11.294, 5.034], [4.675, 6.985, 7.674], [0.944, 13.228, 7.648], [8.687, 7.866, 13.738], [12.149, 13.109, 0.075], [7.936, 4.268, 13.662], [12.751, 7.264, 6.302], [4.257, 0.833, 13.375], [12.383, 4.549, 10.381], [10.273, 4.051, 4.735], [11.489, 9.689, 1.588], [8.546, 12.607, 9.219], [7.194, 9.555, 2.249], [11.06, 2.199, 13.47], [1.741, 9.707, 6.739], [2.042, 1.716, 5.733], [6.564, 1.713, 10.299], [0.045, 7.04, 12.82], [4.675, 4.311, 4.954], [2.689, 7.045, 0.903], [10.301, 8.298, 8.572], [1.484, 0.141, 2.191], [13.57, 1.058, 11.239], [8.033, 5.665, 7.061], [13.282, 2.19, 7.997], [1.168, 6.914, 9.356], [4.938, 5.648, 12.921], [4.499, 7.981, 4.259], [13.343, 3.694, 4.584], [10.188, 8.218, 4.57]]}}, "structure_relaxed_by_dft": {"cubic_cell_side_angstrom": 14.323, "positions_angstrom": {"As": [[0.752, 4.066, 2.79], [3.795, 7.82, 11.772], [10.674, 5.994, 11.576], [1.317, 1.812, 0.181], [4.31, 13.461, 5.359], [7.582, 5.956, 3.215], [5.046, 5.923, 3.196], [5.094, 7.165, 0.391], [7.902, 4.389, 5.13], [5.534, 13.863, 7.537], [11.166, 13.096, 6.733], [6.118, 1.815, 6.639], [11.647, 9.935, 12.047], [5.991, 0.714, 4.4], [5.545, 11.86, 11.764], [12.318, 11.094, 7.639], [9.193, 9.661, 12.381], [7.842, 12.957, 6.975], [12.066, 13.864, 10.549], [3.541, 3.931, 10.687]], "Ge": [[10.874, 7.451, 0.516], [7.456, 3.958, 1.721], [3.555, 13.132, 12.382], [0.703, 8.17, 5.637], [4.569, 2.5, 3.455], [0.13, 5.496, 11.095], [8.889, 7.652, 6.837], [14.307, 0.186, 13.103], [1.147, 12.319, 12.823], [2.801, 5.893, 8.03], [8.536, 9.697, 4.434], [12.097, 7.656, 12.751], [10.209, 4.438, 13.516], [5.496, 7.684, 9.98], [14.016, 5.204, 6.809], [5.676, 11.291, 2.599], [13.974, 1.639, 5.834], [9.676, 1.862, 4.482], [4.322, 1.575, 11.18], [7.164, 11.739, 13.822], [2.166, 2.037, 3.35], [12.197, 11.115, 0.077], [8.457, 1.037, 6.627], [9.518, 10.886, 1.549], [13.613, 12.394, 9.347], [10.152, 0.73, 14.319], [0.086, 11.582, 6.44], [7.076, 13.628, 10.913], [8.56, 8.424, 10.292], [11.542, 0.593, 8.382], [12.702, 13.993, 5.034], [2.928, 8.71, 2.743]], "Se": [[6.213, 13.191, 1.362], [3.468, 10.841, 1.845], [10.885, 5.228, 1.361], [6.666, 9.693, 9.508], [9.604, 11.723, 3.921], [7.377, 6.35, 10.59], [3.103, 3.56, 8.335], [8.435, 1.874, 2.376], [0.593, 8.639, 3.331], [0.646, 11.07, 10.799], [13.759, 3.105, 1.036], [5.342, 9.063, 13.194], [5.146, 3.342, 1.316], [1.914, 6.059, 5.753], [0.372, 10.825, 0.176], [9.608, 1.984, 8.486], [14.103, 12.284, 4.182], [7.321, 9.43, 6.451], [8.687, 13.45, 12.696], [11.366, 0.592, 3.31], [1.403, 3.569, 11.705], [3.022, 14.166, 10.241], [5.605, 11.479, 4.945], [4.61, 7.347, 7.786], [0.818, 13.427, 7.762], [8.73, 7.745, 13.812], [12.366, 13.73, 14.243], [7.836, 4.103, 13.703], [12.95, 7.401, 6.367], [4.27, 0.88, 13.453], [12.316, 4.798, 10.312], [10.295, 4.139, 4.837], [11.315, 9.094, 2.127], [8.574, 12.682, 9.254], [7.329, 9.461, 2.264], [11.216, 2.401, 12.888], [1.781, 9.93, 6.797], [2.007, 1.559, 5.672], [6.562, 1.595, 10.349], [0.023, 6.964, 12.938], [4.665, 4.338, 5.007], [2.752, 7.174, 0.967], [10.297, 8.223, 8.682], [1.512, 0.203, 1.994], [13.847, 1.109, 10.951], [7.815, 5.545, 7.209], [13.175, 2.333, 7.936], [1.282, 6.933, 9.529], [4.558, 5.758, 12.821], [4.599, 8.039, 4.321], [13.456, 3.735, 4.592], [10.053, 7.874, 4.767]]}}, "run_times": ["melt and quench on a learned NEP in LAMMPS, and an anneal on PET-MAD-S 1.6, 6 runs (96 to 104 atoms): 944 to 1,083 s each on 4 vCPUs (AMD EPYC).", "r²SCAN+rVV10 relaxation in VASP, 6 runs (96 to 104 atoms): 519 to 1,645 s each on 16 vCPUs (AMD EPYC, Intel Xeon).", "r²SCAN response to a field in VASP, 4 runs (96 to 104 atoms): 1,983 to 3,139 s each on 16 vCPUs (AMD EPYC).", "r²SCAN+rVV10 force constants in VASP, 4 runs (96 to 104 atoms): 360 to 1,932 s each on 16 vCPUs (AMD EPYC, Intel Xeon).", "r²SCAN+rVV10 elastic constants in VASP, 6 runs (96 to 104 atoms): 647 to 1,002 s each on 16 vCPUs (AMD EPYC, Intel Xeon).", "HSE06 levels in VASP, 4 runs (96 to 104 atoms): 138 to 242 s each on 16 vCPUs (AMD EPYC, Intel Xeon).", "r²SCAN optical spectrum in VASP, 4 runs (96 to 104 atoms): 487 to 743 s each on 16 vCPUs (AMD EPYC, Intel Xeon)."]}